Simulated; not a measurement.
{"formula": "Nd3Pd5Sn5", "space_group": "C2/m", "property": "orbital make-up of the electronic states", "method": {"name": "r²SCAN, with Löwdin's projections of the states", "program": "our DFT code", "known_error": "In our tests on 61 crystals, our DFT code and VASP agreed within 0.05 eV on a centre and 1 point on a share nine times in ten, but another choice of orbitals often changes a share by 10 to 60% of itself, and typically moves a centre by 0.1 eV, or by 0.3 for an early metal's d and 0.7 for a metal's p."}, "notes": ["Our DFT code projects the states on free atoms' orbitals, made orthogonal by Löwdin's method, and our own script averages over energy, so counts and shares are approximate.", "A shell's centre is the mean energy of the middle 80% of its filled states, over all its element's atoms, and its marks are the means around their 10% and 90% points. Its count includes its share of the bonds, so a formally empty shell has one too.", "Energies are from the Fermi level, and states are counted down to −12 eV, or −17 for Nd 5d, Sn 5s and Sn 5p. A shell may have gaps between its marks, so its centre is a mean and needn't be a level. Weight in a distant band can pull a mark far out, and the centre too.", "Densities of states are of both spins, and are converged to about 5%, except beside narrow peaks and in dips. Those at the Fermi level are averaged over about 0.1 eV, so beside a steep edge they take in its tail.", "The rest of the states lies in shells that aren't named, such as most elements' outer s, or in no orbital, as between the atoms. Most metals' empty p shells aren't projected on, so their neighbours' counts and shares take in part of that weight.", "The d shell of Nd is wide enough to take in part of the neighbours' states, so its weight in the filled states and at the Fermi level can be too high.", "These states are calculated without spin–orbit coupling, which would split Sn 5p.", "The remaining notes are on the crystal's structure and ground state.", "Nd is calculated as trivalent, with its 4f electrons held in the core, so their moment and levels are left out. Its PAW file is pslibrary's, regenerated with an added f projector that was set by agreement with VASP.", "The ground state's values with spin–orbit coupling are our DFT code's without it, plus the changes that VASP finds in r²SCAN, since our DFT code can't add it with our PAW files that hold 4f electrons in the core."], "values": {"filled_shells": {"Nd 5d": {"electrons_per_atom": 2.2, "centre_eV": -2.41, "lower_mark_eV": -6.5, "upper_mark_eV": -0.4}, "Pd 4d": {"electrons_per_atom": 9.3, "centre_eV": -3.22, "lower_mark_eV": -4.4, "upper_mark_eV": -1.8}, "Sn 5s": {"electrons_per_atom": 1.4, "centre_eV": -7.65, "lower_mark_eV": -9.4, "upper_mark_eV": -2.6}, "Sn 5p": {"electrons_per_atom": 2.7, "centre_eV": -2.89, "lower_mark_eV": -5.6, "upper_mark_eV": -0.6}}, "states_at_the_fermi_level_per_eV_per_atom": 0.39, "mean_states_per_eV_per_atom_in_ranges_from_the_fermi_level": {"−1.5 to 0 eV": 0.59, "−0.3 to 0 eV": 0.41, "0 to 0.3 eV": 0.36, "0 to 1.5 eV": 0.35}, "shares_at_the_fermi_level_percent": {"Sn 5p": 35, "Nd 5d": 32, "Pd 4d": 23, "Sn 5s": 4, "the rest": 6}, "states_at_the_fermi_level_per_eV_per_atom_of_its_element": {"Nd 5d": 0.55, "Pd 4d": 0.24, "Sn 5s": 0.037, "Sn 5p": 0.36}}, "structure": {"cell": {"a": 17.567, "b": 4.564, "c": 14.332, "beta": 99.27}, "sites": [["Nd", "4i", 0.1019, 0, 0.2143], ["Nd", "4i", 0.1356, 0, 0.5854], ["Nd", "4i", 0.1378, 0, 0.8725], ["Pd", "4i", 0.0348, 0, 0.3861], ["Pd", "4i", 0.2368, 0, 0.4288], ["Pd", "4i", 0.2398, 0, 0.0679], ["Pd", "4i", 0.2834, 0, 0.7603], ["Pd", "4i", 0.4913, 0, 0.0969], ["Sn", "2a", 0, 0, 0], ["Sn", "2d", 0, 0.5, 0.5], ["Sn", "4i", 0.2975, 0, 0.2608], ["Sn", "4i", 0.3475, 0, 0.596], ["Sn", "4i", 0.3506, 0, 0.948], ["Sn", "4i", 0.4688, 0, 0.2794]], "relaxed_in": "r²SCAN", "starting_structure": "a calculated one from the Materials Project"}, "ground_state": {"method": "r²SCAN", "program": "our DFT code", "energy_above_hull_meV_per_atom": 11, "magnetic_order_without_4f_moments": "none"}, "notes_on_the_results": {"notes": ["Within 1.5 eV of the Fermi level the density of states, per eV and atom and averaged over about 0.1 eV, is highest (0.76) at −1.10 eV. Within 1.5 eV of the Fermi level it is lowest (0.29) at +0.40 eV."]}, "run_times": {"this_property": ["Our DFT code, r²SCAN single point with density of states (26 atoms, 192 k-points, 1,125-point k-mesh for the density of states): 6.3 min on 16 vCPUs (AMD EPYC)."]}}